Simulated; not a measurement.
{"property": "XPS core-level shifts at a defect", "host": "wurtzite GaN", "formula": "GaN", "space_group": "P6_3mc", "defect": "an interstitial Ti", "symbol": "Ti_i(+4)", "charge": 4, "series": ["Core-level shifts of Ti in wurtzite GaN", "Core-level shifts of the host's atoms around an interstitial guest in wurtzite GaN"], "method": "Every value is calculated by DFT, and not measured, in the plane-wave PAW program VASP 6.6.1. The cell has 156 sites, on a lattice from r²SCAN in our DFT code, with one mean-value k-point, a cutoff of 410 eV, a finer grid for the density than usual and the PAW files Ga_d_GW, N and Ti_sv. The start is the lowest state of this charge in an earlier search of many sites, shapes and spins, in r²SCAN and HSE06. Its relaxation is in the meta-GGA r²SCAN, as a closed shell. That state's bonds, charges and core levels are used to choose at most three atoms, within 5.5 Å of the defect. On that structure, r²SCAN, the screened hybrid HSE06 and the GGA PBEsol give each one's binding energy as the difference of two total energies (ΔSCF), without and with a whole core hole. Its electron leaves the cell, the valence electrons relax, and the atoms and the other core electrons are held. The hole has no spin, and there is no spin–orbit coupling. Such an energy holds a constant of the PAW file, so only its shift is given, from a reference in the same supercell. Our own code aligns each cell with the perfect one by its far atoms' core levels, and takes out the potential of a charged defect's images, as Kumagai and Oba's point charges (Phys. Rev. B 89, 195205) in the crystal's calculated static permittivity. Bader charges are from critic2, with the smooth valence density summed in the whole density's basins, so they can differ from all-electron ones. The warm-ups start from neutral atoms' density, which in a charged cell draws a harmless warning from VASP's mixer (BRMIX).", "definitions": "A positive shift is to a higher binding energy. It's that between two peaks of one sample, with one Fermi level, in the limit of few defects. A defect that moves the Fermi level also moves all the peaks together, which isn't counted. A charged defect's own potential is counted, with no screening by free carriers or by a nearby defect of the other sign. The initial-state part is from the Kohn–Sham core level in the ground state, and the screening part is the rest, which is negative where the electrons screen the hole better than at the reference. The final state is the one that an SCF with a closed shell reached, and there are no satellites, widths or intensities. Few atoms lie beside a dilute defect, so a shift doesn't show that its peak could be seen. A small v is a vacancy.", "lab_check": "This method missed its lab check, whose mark was a mean miss of 25%. On 36 shifts of a host's atom with one or two known bonds changed, r²SCAN's mean miss was 0.63 eV, or 56% of the measured shifts' mean size (59% in HSE06 and 52% in PBEsol). Of the 34 that were measured at 0.3 eV or more, it gave 33 the right sign and 1 almost no shift, but it gave the smaller shift of Si–H in silicon the wrong sign. All are lines of O, C, Si, Ge or As, so no metal's line was checked, and none was measured at a lone defect in a bulk crystal. They are of the same bond at a surface, at an interface or in a film, where its strain, screening and charge differ. Our shift was too large in 13 of the 14 where our defect was charged (mostly O–H), and too small in 15 of the 22 where it was neutral. On 6 shifts between two forms of a guest, mostly in heavily doped or implanted samples, r²SCAN's mean miss was 2.55 eV (89%), with every sign right. Most of that miss is from two shifts in SiO₂ between forms of opposite charge, which it made about 2.5 times too large.", "known_error": "In our tests in r²SCAN, a cell about twice as large moved 35 shifts at 16 charged defects by a mean 0.02 eV (1.5% of their mean size) and at most 0.08, and 12 shifts at 6 neutral ones by a mean 0.04 eV (6%) and at most 0.15, at a deep defect in silicon. A cutoff of 600 eV with harder PAW files for the light elements moved 20 shifts by a mean 0.01 eV (0.7%). Like atoms' core levels in the perfect cells differ by up to 0.04 eV, and mostly by under 0.01, so a shift of under 0.1 eV means little. Searching 47 defects again, with three times the random moves, found a state that was over 0.1 eV lower at 5 of their 154 stable charges (3%), all in oxides.", "notes": ["A list of an atom's neighbours stops at twelve or fourteen, and may skip mere contacts, so more atoms can lie within its range of lengths."], "lines": [{"line": "Ti 2p", "atom": "Ti1", "which": "the defect's own Ti", "neighbours_in_r²SCAN": "6 N at 1.82 to 2.68 Å and 6 Ga at 2.52 to 2.72 Å", "Bader_charge_in_r²SCAN_e": 1.88, "against": "the line of Ti_Ga(+1) in the same crystal", "note": "With the hole the lowest empty level lies only 0.14 eV in r²SCAN and 0.12 eV in PBEsol above the highest filled one, at this k-point, and the far atoms feel only part of the charge that they do of a hole in the perfect crystal (55% in r²SCAN and 52% in PBEsol). So some charge may have fallen towards that hole, or another final state may lie close by, and this shift is less sure.", "shift_eV": {"r²SCAN": 1.37, "HSE06": 1.53, "PBEsol": 1.32}, "agreement_between_methods": "The three methods agree on the sign. They span 0.21 eV, or 15% of their mean size.", "parts_in_r²SCAN_eV": {"initial_state": 1.78, "screening": -0.41}, "alignment_and_images_included_in_r²SCAN_eV": 1.05, "reference_sites_in_r²SCAN": [{"neighbours": "4 N at 1.93 Å", "Bader_charge_e": 2.02}]}, {"line": "Ga 2p", "atom": "Ga10", "which": "the Ga whose bonds the defect changes most, or one of several such, which is on or near a site of its own, 2.6 Å from the nearest part of the defect", "neighbours_in_r²SCAN": "4 N at 1.83 to 2.25 Å, 1 Ti at 2.58 Å and 1 Ga at 2.64 Å", "Bader_charge_in_r²SCAN_e": 1.56, "against": "the line of Ga in the perfect crystal", "shift_eV": {"r²SCAN": 2.35, "HSE06": 2.42, "PBEsol": 2.26}, "agreement_between_methods": "The three methods agree on the sign. They span 0.16 eV, or 7% of their mean size.", "parts_in_r²SCAN_eV": {"initial_state": 2.51, "screening": -0.16}, "alignment_and_images_included_in_r²SCAN_eV": 1.36, "reference_sites_in_r²SCAN": [{"neighbours": "4 N at 1.95 Å", "Bader_charge_e": 1.61}]}, {"line": "N 1s", "atom": "N2", "which": "the N whose bonds the defect changes most, or one of several such, which is on or near a site of its own, 1.8 Å from the nearest part of the defect", "neighbours_in_r²SCAN": "1 Ti at 1.82 Å and 3 Ga at 2.03 to 2.07 Å", "Bader_charge_in_r²SCAN_e": -1.47, "against": "the line of N in the perfect crystal", "shift_eV": {"r²SCAN": 2.06, "HSE06": 2.17, "PBEsol": 1.98}, "agreement_between_methods": "The three methods agree on the sign. They span 0.19 eV, or 9% of their mean size.", "parts_in_r²SCAN_eV": {"initial_state": 2.37, "screening": -0.31}, "alignment_and_images_included_in_r²SCAN_eV": 1.38, "reference_sites_in_r²SCAN": [{"neighbours": "4 Ga at 1.95 Å", "Bader_charge_e": -1.61}]}], "structure_in_r²SCAN": {"shape": "One Ti lies between the sites, with 6 N at 1.82 to 2.68 Å and 6 Ga at 2.52 to 2.72 Å. Of the host's other atoms, these have drawn together: Ga–Ga from 3.18 to 2.64 Å and Ga–N from 3.23 to 2.25 Å. Of the host's other atoms, these have drawn apart: Ga–N from 1.95 to 2.87 Å.", "largest_force_eV_per_Å": 0.02, "triplet_above_the_closed_shell_at_this_structure_and_k_point_eV": 2.1, "nearest_and_most_shifted_atoms": {"columns": "atom, x, y and z (Å from the defect's middle), Bader charge (e), and initial-state shift (eV; Ga 2p, N 1s and Ti 2p) from its own site in the perfect crystal, or for one of the defect's own atoms from its reference", "rows": ["Ti1 0.000 0.000 0.000 +1.88 +1.78", "N2 1.323 -0.765 0.984 -1.47 +2.37", "N3 -0.172 1.829 0.814 -1.59 +2.51", "N4 -1.674 -0.770 0.810 -1.60 +2.51", "N5 -0.228 -1.631 -1.625 -1.63 +2.26", "N6 1.301 1.015 -1.624 -1.63 +2.26", "Ga7 -0.278 2.162 -1.256 +1.58 +2.31", "Ga8 -2.013 -0.845 -1.257 +1.58 +2.30", "Ga9 -0.237 -1.909 1.719 +1.56 +2.13", "Ga10 1.536 -0.886 -1.876 +1.56 +2.51", "Ga11 1.538 1.159 1.726 +1.57 +2.13", "N12 -1.804 1.040 -1.680 -1.61 +1.93", "Ga13 -1.895 1.088 1.617 +1.58 +2.02", "Ga14 -0.211 -3.557 -1.026 +1.64 +1.40", "Ga15 2.986 1.956 -1.024 +1.64 +1.39", "N16 3.017 1.980 0.918 -1.59 +1.40"]}, "references": {"Ti_Ga(+1)": "One Ti lies on a 4-fold site of Ga, with 4 N at 1.93 Å."}, "primitive_cell_Å": ["3.1839 0.0000 0.0000", "-1.5920 2.7574 0.0000", "0.0000 0.0000 5.1846"], "supercell_matrix": [[3, -1, 1], [-2, -3, 2], [1, -2, -2]], "nearest_image_Å": 12.6}, "run_times": ["r²SCAN relaxation in VASP, with core levels and a triplet's single point, 2 runs (156 to 157 atoms): 1,325 to 1,659 s each on 16 vCPUs (AMD EPYC, Intel Xeon).", "r²SCAN relaxation of the perfect cell in VASP, with core levels (156 atoms): 701 s on 16 vCPUs (AMD EPYC).", "r²SCAN single point in VASP, and its Bader charges in critic2, 3 runs (156 to 157 atoms): 424 to 841 s each on 16 vCPUs (AMD EPYC).", "r²SCAN single points without a core hole and with each, in VASP, from a semilocal warm-up, 4 runs (156 to 157 atoms): 970 to 5,249 s each on 16 vCPUs (AMD EPYC).", "HSE06 single point without a core hole, in VASP, from a semilocal warm-up, 3 runs (156 to 157 atoms): 2,067 to 3,015 s each on 16 vCPUs (AMD EPYC).", "HSE06 single point with a core hole, in VASP, from a semilocal warm-up, 6 runs (156 to 157 atoms): 1,786 to 23,695 s each on 16 vCPUs (AMD EPYC, Intel Xeon).", "PBEsol single points without a core hole and with each, in VASP, from a semilocal warm-up, 4 runs (156 to 157 atoms): 486 to 2,547 s each on 16 vCPUs (AMD EPYC, Intel Xeon).", "PBEsol single point without a core hole, in VASP, from a semilocal warm-up (156 atoms): 181 s on 16 vCPUs (Intel Xeon)."]}